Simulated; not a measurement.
{"formula": "Na4BeF6", "space_group": "Cc", "property": "relaxed structure and formation energy", "method": {"name": "r²SCAN", "program": "dft", "known_error": "On oxides and halides in our tests, it missed measured formation enthalpies by 0.07 eV per atom and volumes by 1% on average. Its competing phases and elements may have used any of our builds. Put on one zero, their energies agreed within 0.13 meV per atom in nine of ten, but about one magnetic run in fifty ended in another state."}, "notes": ["A learned potential took the relaxation's first steps, and DFT finished it. No distortion of lower symmetry was looked for, except any that an order of spins or orbitals brings, so the crystal may be unstable against one.", "The hull is built from a list of measured and predicted phases of these elements, in the same method. Most of those were relaxed by a learned potential and then loosely by DFT, which in a few left the potential's cell as it was.", "A label such as Na1 counts that element's sites, in the structure's order.", "The formation energy is relative to bcc Na, hcp Be and F₂ molecules.", "Our list of phases has no other structure of this formula, so none was compared.", "The gap of a halide in r²SCAN is typically 25 to 35% too narrow, by our tests."], "values": {"formation_energy_eV_per_atom": -3.075, "energy_above_hull_meV_per_atom": 68, "cohesive_energy_eV_per_atom": 4.29, "band_gap_eV": 6.72, "gap_is_direct": true, "least_direct_gap_eV": 6.72, "density_g_per_cm3": 2.37, "volume_Å3_per_atom": 13.71, "magnetic_order": "none", "dimensions_of_bonding": 3, "is_polar": true, "nearest_neighbours_Å": {"Be–F": 1.52, "Na–F": 2.14}, "neighbours": {"Na1": "5 F (4 at 2.16 to 2.26 and 1 at 2.56 Å) [distorted NaF₅ trigonal bipyramid]", "Na2": "6 F (4 at 2.15 to 2.32 and 2 at 2.62 to 2.86 Å)", "Na3": "5 F at 2.20 to 2.50 Å [NaF₅ trigonal bipyramid; 1 more F at 3.06 Å]", "Na4": "5 F at 2.14 to 2.38 Å", "Be": "4 F (1 at 1.52, 2 at 1.56 and 1 at 1.58 Å) [BeF₄ tetrahedron, angles 107 to 114°]", "F1 and F3": "4 Na at 2.14 to 2.23 Å", "F2": "1 Be at 1.52 Å and 2 Na at 2.20 and 2.23 Å", "F4": "1 Be at 1.58 Å and 4 Na (3 at 2.25 to 2.50 and 1 at 2.86 Å)", "F5": "1 Be at 1.56 Å and 3 Na (1 at 2.28, 1 at 2.32 and 1 at 2.34 Å)", "F6": "1 Be at 1.56 Å and 4 Na (2 at 2.38, 1 at 2.56 and 1 at 2.62 Å)"}, "shortest_distances_of_other_pairs_Å": {"Na–Be": 2.82, "Na–Na": 3.18}, "lowest_mixture_of_other_formulas": [{"formula": "Na2BeF4", "space_group": "Pnma", "share_of_atoms": 0.636, "formation_energy_eV_per_atom": -3.252, "structure_is_from": "the Materials Project"}, {"formula": "NaF", "space_group": "Fm-3m", "share_of_atoms": 0.364, "formation_energy_eV_per_atom": -2.951, "structure_is_from": "the Materials Project"}], "energy_above_that_mixture_meV_per_atom": 68}, "structure": {"cell": {"a": 10.839, "b": 5.607, "c": 10.929, "beta": 114.73}, "sites": [["Na", "4a", 0, 0.1281, 0], ["Na", "4a", 0.035, 0.3521, 0.2883], ["Na", "4a", 0.2215, 0.156, 0.8409], ["Na", "4a", 0.3264, 0.2792, 0.1673], ["Be", "4a", 0.2666, 0.2575, 0.5576], ["F", "4a", 0.0232, 0.2745, 0.8279], ["F", "4a", 0.1168, 0.1935, 0.4906], ["F", "4a", 0.1564, 0.1625, 0.2068], ["F", "4a", 0.2955, 0.4861, 0.4897], ["F", "4a", 0.3198, 0.3139, 0.7113], ["F", "4a", 0.3562, 0.0495, 0.5444]], "relaxed_in": "r²SCAN", "before_relaxation": {"source": "a calculated one from the Alexandria database", "space_group": "Cc", "cell": {"a": 10.985, "b": 5.754, "c": 11.098, "beta": 114.01}, "sites": [["Na", "4a", 0, 0.1253, 0], ["Na", "4a", 0.0342, 0.358, 0.2933], ["Na", "4a", 0.2165, 0.1493, 0.8364], ["Na", "4a", 0.3249, 0.2858, 0.1672], ["Be", "4a", 0.2632, 0.2522, 0.5581], ["F", "4a", 0.0206, 0.2701, 0.8262], ["F", "4a", 0.1123, 0.2034, 0.4957], ["F", "4a", 0.1519, 0.1712, 0.2053], ["F", "4a", 0.2955, 0.476, 0.4921], ["F", "4a", 0.3192, 0.3041, 0.7113], ["F", "4a", 0.3438, 0.0398, 0.539]]}}, "notes_on_the_results": {"notes": ["Through its 5 to 6 F, each Na shares edges with 1 to 3 Na and 0 to 2 Be, and corners with 9 to 11 Na (Na–F–Na 100 to 163°) and 0 to 3 Be. Through its 4 F, Be shares edges with 4 Na, and corners with 5 Na.", "No moments survive from a start with parallel spins.", "The band gap is direct, at Γ. The valence bands are as high at a point near k = (0.5, 0, −0.5), to within 0.01 eV. Here k is in the reciprocal axes of the conventional cell."]}, "run_times": {"relaxation_and_ground_state": ["The learned potential PET-MAD, first guess at the structure, which DFT may not use (22 atoms): 11 s on 4 vCPUs (Intel Xeon).", "r²SCAN single point (22 atoms, 32 k-points, spin-polarised): 30 s on 4 vCPUs (Intel Xeon).", "r²SCAN single point (22 atoms, 128 k-points): 16 s on 16 vCPUs (Intel Xeon).", "r²SCAN relaxation (22 atoms, 32 k-points, 5 steps): 7 s on 16 vCPUs (AMD EPYC).", "r²SCAN single point with band energies, 2 runs (22 atoms, 32 k-points): 13 s (bands at 25 k-points) and 14 s (bands at 77 k-points) on 16 vCPUs (Intel Xeon).", "Together these used 16 vCPU-minutes."]}}